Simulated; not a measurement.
{"formula": "Ca2Ru2As2N", "space_group": "C2/m", "property": "Bader charges", "method": {"name": "r²SCAN, with Bader's analysis of the density", "program": "our DFT code", "known_error": "In our tests on over 100 crystals, our DFT code's and VASP's mean charges of an element differed by 0.01 e in the median, and by about 0.3 e at most, in perchlorates, where our DFT code's match a calculation with all the electrons."}, "notes": ["A Bader charge is not an oxidation state: in a salt it's usually smaller, and in an alloy it also counts how the atoms share the space.", "Our own script averages the atoms' charges, and gives any maximum of the density on a bond between two like atoms of a non-metal or metalloid to those atoms.", "Electrons between the atoms, as in an electride, count as an atom's unless the density has a maximum there."], "structure": {"cell": {"a": 11.348, "b": 3.902, "c": 6.882, "beta": 124.04}, "sites": [["Ca", "4i", 0.4409, 0, 0.7058], ["Ru", "4i", 0.1848, 0, 0.069], ["As", "4i", 0.1763, 0, 0.7064], ["N", "2a", 0, 0, 0]], "relaxed_in": "r²SCAN", "starting_structure": "a calculated one from the Alexandria database"}, "values": {"mean_charges_e": {"Ca": 1.42, "Ru": 0.01, "As": -0.78, "N": -1.31}, "mean_basin_volumes_Å3": {"Ca": 13.4, "Ru": 18.3, "As": 24.8, "N": 13.2}}, "ground_state": {"method": "r²SCAN", "program": "our DFT code", "energy_above_hull_meV_per_atom": 11, "magnetic_order": "none"}, "run_times": {"this_property": ["Our DFT code, r²SCAN single point with Bader charges (7 atoms, 720 k-points): 11 s on 16 vCPUs (AMD EPYC)."]}}